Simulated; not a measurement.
{"formula": "NbC", "space_group": "Fm-3m", "property": "relaxed structure and ground state", "method": {"name": "PBEsol", "program": "VASP 6.6.1", "in_general": "The crystal is relaxed with density functional theory in VASP, a plane-wave PAW code, using PBEsol, a GGA functional, with spin. DFT starts from a learned potential's guess (PET-MAD or PET-OMat) where that lies near the starting structure, and from the starting structure too where the guess goes far. A few collinear magnetic orders are tried wherever a moment survives, and the relaxation keeps the starting symmetry unless such an order lowers it. All this is at 0 K, for perfectly ordered crystals, without zero-point energy, spin–orbit coupling, a Hubbard U or long-range dispersion forces. VASP gives the energies, forces and stresses, and our own optimiser moves the atoms and the cell, with the stress corrected for the finite cutoff."}, "structure": {"cell": {"a": 4.45}, "sites": [["Nb", "4a", 0, 0, 0], ["C", "4b", 0.5, 0.5, 0.5]], "relaxed_in": "PBEsol", "starting_structure": "a measured one from the Crystallography Open Database", "before_relaxation": {"space_group": "Fm-3m", "cell": {"a": 4.469}, "sites": [["Nb", "4a", 0, 0, 0], ["C", "4b", 0.5, 0.5, 0.5]]}}, "values": {"volume_Å3_per_atom": 11.02, "density_g_per_cm3": 7.91, "formation_energy_eV_per_atom": -0.623, "band_gap_eV": 0.0, "magnetic_order": "none"}, "measured": ["Measured at an unlisted temperature: a = 4.469 Å (Wyckoff, Crystal Structures, volume 1, 1963; COD 9008682). The relaxed volume is 1.3% smaller."], "notes_on_the_results": {"notes": ["Relaxed NbC: space group Fm-3m, 2 atoms in the primitive cell, 11.02 Å³ per atom, 7.91 g/cm³", "Neighbours: Nb has 6 C at 2.23 Å and 12 Nb at 3.15 Å [NbC₆ octahedron]. C has 6 Nb at 2.23 Å.", "Formation energy: −0.623 eV per atom, from bcc Nb (space group Im-3m) and graphite (space group P6_3/mmc).", "Magnetism: no moments. No lower state came from starting with parallel spins.", "Band gap (PBEsol): none, so it is a metal. The density of states at the Fermi level, averaged over about 0.1 eV, is 0.36 per eV per atom."]}, "run_times": {"this_calculation": ["VASP, PBEsol single point, 3 runs (2 atoms, light settings): from 8 s (12×12×12 k-mesh) to 12 s (12×12×12 k-mesh, spin-polarised) on 16 vCPUs, summing to 31 s.", "The learned potential PET-OMat, finite-difference Hessian to precondition DFT's relaxation, 2 runs (2 atoms): 9 s each on 4 vCPUs (AMD EPYC).", "VASP, PBEsol relaxation, 2 runs (2 atoms, 3 steps): 14 s (2,000 k-points) and 20 s (17×17×17 k-mesh) on 16 vCPUs (Intel Xeon).", "VASP, PBEsol single point with band energies (2 atoms, 2,000 k-points, bands at 177 k-points): 14 s on 16 vCPUs (AMD EPYC).", "Together these used 22 vCPU-minutes."]}}